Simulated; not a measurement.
{"formula": "CuSnAs2", "space_group": "Pmn2_1", "property": "band gap", "method": {"name": "HSE06, without phonons or spin–orbit coupling, but for the values that name the coupling", "program": "dft", "known_error": "In our tests HSE06 closed several narrow gaps, of up to 0.3 eV, and an optical one of 0.75 eV. A zero can also be false where the real crystal has a lower symmetry."}, "values": {"band_gap_eV": 0.0, "band_gap_with_spin_orbit_eV": 0.0}, "structure": {"cell": {"a": 4.121, "b": 8.253, "c": 5.581}, "sites": [["Cu", "2a", 0, 0.1146, 0], ["Sn", "2a", 0, 0.6465, 0.0409], ["As", "2a", 0, 0.353, 0.2387], ["As", "2a", 0, 0.9101, 0.2993]], "relaxed_in": "r²SCAN", "starting_structure": "a calculated one from the Alexandria database"}, "ground_state": {"method": "r²SCAN", "program": "dft", "energy_above_hull_meV_per_atom": 74, "band_gap_eV": 0.0, "band_gap_with_spin_orbit_eV": 0.0, "magnetic_order": "none"}, "notes_on_the_results": {"notes": ["When HSE06 is made self-consistent with spin–orbit coupling, there is still no gap."]}, "run_times": {"this_property": ["HSE06 single point with band energies (8 atoms, 108 k-points, bands at 10 k-points): 59 s on 16 vCPUs (Intel Xeon).", "r²SCAN+SOC single point with band energies (8 atoms, 140 k-points, with a search for the band edges over many further k-points): 40 s on 16 vCPUs (Intel Xeon).", "HSE06+SOC single point with band energies (8 atoms, 108 k-points, bands at 5 k-points): 1.9 min on 32 vCPUs (AMD EPYC).", "Together these used 89 vCPU-minutes."]}}